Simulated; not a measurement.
{"formula": "RaSr2S3", "space_group": "P-3m1", "property": "spin–orbit splittings at the band edges", "method": {"name": "r²SCAN with spin–orbit coupling", "program": "dft", "known_error": "In our tests on 11 semiconductors with no atom heavier than tellurium, r²SCAN's split-off energies were typically 5% under the measured ones (in Carrier and Wei, arXiv:cond-mat/0403409), while its gaps are usually too narrow, and its spin splittings have had only one test against measurement (Sakano et al., arXiv:1205.3005)."}, "notes": ["The bands, and so the gap, were made self-consistent with spin–orbit coupling, with no atom moved.", "The crystal has an inversion, which with time reversal keeps every level twofold, so no band's spins are split.", "The remaining notes are on the crystal's structure and ground state.", "Nearly all the compounds of Ra from which the hull is built are copies of like elements' compounds, so a missing competing phase is likelier than usual.", "The gap in r²SCAN+rVV10 is typically 20 to 30% too narrow, by our tests."], "values": {"r²SCAN_gap_without_the_coupling_eV": 2.71, "r²SCAN_gap_with_the_coupling_eV": 2.67, "valence_top_at": "Γ", "conduction_bottom_at": "M", "valence_split_off_energy_eV": 0.15, "valence_spin_splitting_meV": 0, "valence_spin_splitting_coefficient_α_eV_Å": 0, "conduction_spin_splitting_meV": 0, "conduction_spin_splitting_coefficient_α_eV_Å": 0}, "structure": {"cell": {"a": 4.375, "c": 10.809}, "sites": [["Ra", "1a", 0, 0, 0], ["Sr", "2d", "1/3", "2/3", 0.343], ["S", "1b", 0, 0, 0.5], ["S", "2d", "1/3", "2/3", 0.8136]], "relaxed_in": "r²SCAN+rVV10", "starting_structure": "a guess, made by putting other elements into another crystal's structure, with its cell estimated from like compounds, by learned potentials and a fit to DFT's volumes"}, "ground_state": {"method": "r²SCAN+rVV10", "program": "dft", "energy_above_hull_meV_per_atom": 25, "magnetic_order": "none"}, "notes_on_the_results": {"notes": ["Without the coupling, the valence edge at Γ has three levels within 45 meV. With it, the second pair of levels there lies 42 meV lower than the first, and the third 180 meV lower. That fits one threefold level which the crystal field has split, with a split-off energy of 155 meV, though the levels' orbitals weren't examined.", "Without the coupling, the conduction edge isn't a threefold level that lies clear of the other bands, so it gets no split-off energy."]}, "run_times": {"this_property": ["r²SCAN single point, 2 runs (6 atoms): 4 s (81 k-points) and 10 s (243 k-points) on 4 vCPUs (Intel Xeon).", "r²SCAN single point with band energies, 2 runs (6 atoms, 81 k-points): 8 s (bands at 58 k-points) and 8 s (bands at 11 k-points) on 4 vCPUs (Intel Xeon).", "r²SCAN+SOC single point with band energies (6 atoms, 81 k-points, with a search for the band edges over many further k-points): 57 s on 16 vCPUs (Intel Xeon).", "Together these used 17 vCPU-minutes."]}}